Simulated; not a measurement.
{"formula": "La(CN2)F", "space_group": "Cmcm", "property": "surface energy and band edges", "of": {"face": "(1 1 0)", "termination": "F, with La at 1.08 Å beneath it as cut"}, "method": {"name": "r²SCAN on a slab, with HSE06 for the band edges that are marked so", "program": "dft", "known_error": "In our tests on ten faces, ionisation energies were on average 0.4 eV off in HSE06 and 0.8 in r²SCAN, and up to 1.1 and 1.7 too low (MgO), and seven faces' affinities 0.3 and 0.4 eV off on average, and up to 0.9 and 1.2; the surface energy is untested."}, "notes": ["The cut isn't flat, but goes round some atoms.", "The cut breaks 10.7 La–N (2.60 Å) and 5.3 La–F (2.58 Å) bonds per nm², for the two new faces together.", "The slab is bare and stoichiometric. A learned potential (PET-OMat) chose its cut and starting positions, from which r²SCAN relaxed it, with its middle held. A reconstruction may have been missed.", "The remaining notes are on the crystal's structure and ground state.", "The gap in r²SCAN is typically 20 to 30% too narrow, by our tests."], "values": {"surface_energy_J_per_m2": 0.72, "ionisation_energy_eV": 5.65, "electron_affinity_eV": 2.52, "ionisation_energy_hse06_eV": 6.13, "electron_affinity_hse06_eV": 2.18, "gap_at_face_eV": 3.12, "tensile_surface_stress_averaged_over_directions_N_per_m": 1.1, "outer_atoms_move_out_from_slab_middle_A": {"F": {"least": -0.2, "greatest": 0.0}}}, "structure": {"cell": {"a": 3.877, "b": 8.736, "c": 7.84}, "sites": [["La", "4c", 0, 0.2774, 0.25], ["C", "4a", 0, 0, 0], ["N", "8f", 0, 0.1316, 0.5525], ["F", "4c", 0, 0.5822, 0.25]], "relaxed_in": "r²SCAN", "starting_structure": "a calculated one from the Materials Project", "slab": {"atoms": 100, "thickness_A": 17.7, "surface_cell": {"a": 7.84, "b": 9.56, "gamma": 90.0}}}, "ground_state": {"method": "r²SCAN", "program": "dft", "energy_above_hull_meV_per_atom": 0, "magnetic_order": "none"}, "notes_on_the_results": {"notes": ["Relaxing doubles the face's cell."]}, "run_times": {"this_property": ["The learned potential PET-OMat, first guess at the structure, which DFT may not use (10 atoms): 9 s on 4 vCPUs (AMD EPYC).", "The learned potential PET-OMat, screening and relaxations of candidate slabs, 3 runs (at most 128 atoms): from 2.3 min (1 face) to 13 min (15 faces) on 16 vCPUs (AMD EPYC), summing to 19 min.", "r²SCAN relaxation in a fixed cell, 6 runs (cell with vacuum): from 18 s (30 atoms, 15 k-points, 8 steps) to 60 s (60 atoms, 6 k-points, 9 steps) on 16 vCPUs (AMD EPYC), summing to 3.9 min.", "r²SCAN single point, 6 runs: from 5 s (10 atoms, 108 k-points) to 39 s (60 atoms, 4 k-points, cell with vacuum) on 4 vCPUs (AMD EPYC), summing to 1.9 min.", "r²SCAN single point, 6 runs (cell with vacuum): from 13 s (60 atoms, 9 k-points) to 59 s (100 atoms, 9 k-points) on 16 vCPUs (AMD EPYC), summing to 2.4 min.", "r²SCAN single point with band energies, 3 runs (cell with vacuum): from 34 s (50 atoms, 18 k-points, bands at 26 k-points) to 2.3 min (100 atoms, 9 k-points, bands at 14 k-points) on 16 vCPUs (AMD EPYC), summing to 3.8 min.", "r²SCAN single point with band energies, 2 runs (10 atoms, bands at 1 k-point): 4 s (81 k-points) and 6 s (75 k-points) on 4 vCPUs (AMD EPYC).", "HSE06 single point with band energies (10 atoms, 75 k-points, bands at 1 k-point): 11 s on 16 vCPUs (AMD EPYC).", "HSE06 single point, 3 runs (cell with vacuum): from 5.8 min (30 atoms, 8 k-points) to 1.9 h (60 atoms, 4 k-points) on 16 vCPUs (AMD EPYC), summing to 2.4 h.", "Together these used 46 vCPU-hours.", "These runs were for 3 cuts of its faces together."]}}